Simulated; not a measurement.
{"material": "amorphous Ni₃₄Zr₂₅Ti₂₄P₁₇", "nominal_atomic_percent": {"Ni": 34.0, "P": 17.0, "Ti": 24.0, "Zr": 25.0}, "how_its_cells_were_made": "The learned potential PET-MAD-S 1.6 cooled 6 melts of about 100 atoms (starting temperature 2200 to 2400 K) at 24 to 27 K/ps, with its pressure corrected to DFT's, to 45% of their starting temperature, and then to 300 K in a few ps. VASP, in r²SCAN at one k-point, without spin, then relaxed each glass's atoms and volume at 0 K. So fast a quench leaves more disorder than a real glass has, and the composition may really crystallise or unmix.", "cell": "Number 4 of 6. One cell's values scatter about the glass's.", "atoms_in_the_cell": {"Ni": 35, "P": 18, "Ti": 25, "Zr": 26}, "structure": {"method": "A learned potential's quench, relaxed in r²SCAN by VASP.", "cubic_cell_side_angstrom": 11.679, "positions_angstrom": {"Ni": [[10.35, 9.53, 2.5], [11.43, 0.74, 11.05], [3.19, 10.12, 4.83], [2.73, 2.43, 0.85], [5.03, 7.72, 9.64], [3.53, 5.65, 10.02], [0.2, 5.96, 7.57], [7.4, 5.39, 1.79], [0.38, 2.5, 4.41], [8.86, 1.94, 6.41], [3.55, 5.17, 3.18], [8.48, 11.02, 3.25], [9.79, 5.76, 1.71], [7.35, 6.92, 8.13], [9.07, 7.1, 6.43], [1.91, 3.78, 10.32], [0.09, 8.23, 8.77], [10.08, 8.7, 10.64], [0.48, 3.43, 2.05], [3.61, 6.1, 5.59], [7.83, 2.86, 1.82], [10.51, 10.18, 6.52], [6.28, 6.52, 5.76], [1.5, 0.28, 4.31], [2.2, 3.11, 6.09], [0.26, 10.27, 0.6], [3.99, 2.99, 7.78], [8.02, 11.36, 5.69], [4.74, 5.68, 0.93], [10.85, 0.75, 7.49], [9.37, 8.75, 8.17], [8.57, 6.63, 11.47], [6.28, 3.25, 9.3], [5.93, 7.86, 0.4], [1.79, 9.04, 10.53]], "P": [[6.84, 10.0, 0.69], [9.47, 0.66, 10.25], [5.09, 1.5, 3.89], [6.3, 11.12, 9.15], [2.43, 9.38, 1.16], [4.56, 1.16, 0.33], [2.02, 8.12, 5.35], [9.16, 1.26, 2.54], [10.33, 5.57, 5.52], [0.43, 5.61, 2.29], [7.67, 4.84, 8.83], [7.22, 4.22, 3.7], [11.65, 4.25, 9.1], [0.93, 1.24, 6.16], [5.36, 7.84, 7.48], [6.78, 8.46, 4.07], [2.38, 10.59, 8.96], [0.68, 2.57, 0.04]], "Ti": [[4.9, 9.07, 2.3], [9.26, 9.23, 4.66], [5.57, 6.39, 3.11], [1.15, 6.36, 9.99], [2.57, 7.34, 2.88], [11.39, 10.49, 9.47], [2.41, 4.95, 0.88], [10.76, 7.14, 3.58], [7.31, 8.91, 6.51], [9.83, 2.37, 0.4], [2.21, 4.64, 7.87], [8.23, 6.42, 4.28], [10.33, 0.48, 4.96], [11.4, 7.93, 6.32], [1.28, 10.47, 6.7], [8.05, 4.21, 11.38], [7.5, 1.84, 4.38], [8.02, 4.33, 6.32], [11.1, 4.75, 11.59], [6.47, 0.32, 2.0], [3.45, 7.47, 11.58], [5.93, 10.84, 4.58], [6.21, 5.95, 10.7], [4.39, 3.53, 10.76], [4.55, 8.25, 5.13]], "Zr": [[7.51, 8.85, 10.05], [9.94, 3.78, 3.52], [3.49, 11.57, 2.54], [9.79, 6.35, 9.25], [1.22, 1.62, 8.74], [5.32, 3.3, 1.94], [2.66, 7.77, 7.95], [4.62, 10.26, 7.43], [5.13, 5.3, 7.92], [2.09, 0.09, 11.34], [9.33, 2.85, 9.03], [4.98, 3.91, 5.2], [0.06, 7.72, 0.65], [7.02, 1.29, 10.9], [11.12, 3.4, 6.66], [0.82, 9.68, 3.54], [6.43, 1.54, 7.3], [8.67, 11.24, 8.1], [8.28, 8.08, 1.84], [2.64, 2.78, 3.45], [3.61, 0.92, 5.94], [1.23, 5.38, 4.9], [9.37, 10.82, 0.59], [4.2, 1.03, 9.31], [4.61, 10.2, 11.06], [0.1, 0.84, 2.2]]}}, "density": {"method": "The volume that VASP's r²SCAN gave after the learned potential's quench.", "known_error": "Against 31 measured amorphous metals it was 3% high on average, and its root-mean-square error in a change was 9%.", "g_per_cm3": 6.44}, "resistivity": {"method": "Calculated by the Kubo–Greenwood formula, in r²SCAN without spin, by our plane-wave PAW DFT code, at 500 eV on a shifted 3×3×3 mesh. The formula's delta function is broadened to a half-width of 0.1 eV at 1/e of its height. The conductivity is averaged over the axes. The structure is VASP's relaxed one, with no thermal motion, so the temperature enters only by the Fermi function. Spin–orbit coupling, localisation beyond the cell, and a real sample's impurities, voids and surfaces are left out.", "known_error": "It narrowly missed our bar on 93 measured amorphous metals with under 40% of Mn, Fe and Co. It was about 10% low on average, and the root-mean-square error of the logarithm was 26% (32% among films), against 53% for one constant. By a split made afterwards, the 71 that are based on transition metals give 21% against 28%, with 83% of clearly different pairs in the right order, where our bar is 85%. All ten that measure over 300 µΩ cm came out at 0.4 to 0.7 of that. Only one of the 93 held nitrogen, and none was a boride or phosphide of an early transition metal.", "cautions": ["Some of these results are doubtful; see the notes after them."], "at_300_k_microohm_cm": 213.0, "at_other_broadenings_microohm_cm": {"0.05 eV": 217.0, "0.2 eV": 207.0, "0.4 eV": 196.0}, "notes_on_the_results": {"cautions": ["In this cell, the program found no broadening at which the conductivity is level at 300 K.", "The ten checked alloys that were calculated at over 200 µΩ cm came out at 0.5 to 1.4 of their measured values, and mostly too low."]}}, "density_of_states": {"method": "Our sums over the same levels, in r²SCAN without spin, by our plane-wave PAW DFT code, each broadened by exp(−x²/s²) with s = 0.15 eV, and counting both spins.", "known_error": "It wasn't checked against measurements. A measured Sommerfeld coefficient is larger than the bare one, by the electrons' coupling to vibrations and spins.", "at_the_fermi_level_per_ev_and_atom": 0.77}, "run_times": ["r²SCAN ground state and Kubo–Greenwood sums in our DFT code (104 atoms): 280 s on 16 vCPUs (AMD EPYC)."]}